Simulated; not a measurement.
{"property": "the formation energy and dipole of a step, from a vicinal face", "crystal": "hcp Ru", "terrace": "(10-11)", "step": "the step along [1-210] (that of faces tilted towards (10-10))", "vicinal_face": "(40-43)", "PBEsol_sizes_ang": {"terraces' width": 18.21, "step's period": 2.69, "step's height": 2.04}, "series": ["The step along [1-210] (that of faces tilted towards (10-10)) on Ru(10-11), by the terraces' width", "The step along [1-210] (that of faces tilted towards (10-10)) between (10-11) terraces, on the (40-43) faces of hcp crystals, by the crystal"], "method": "Plane-wave PAW DFT in VASP 6.6.1, in r²SCAN+rVV10, PBEsol, RPBE and LDA, with the dataset Ru (made for PBE), a cutoff of 400 eV and 0.3 eV of first-order Methfessel–Paxton smearing, from which the energies are extrapolated to none. In rVV10, b is 11.95. PBEsol relaxed the atoms, keeping their symmetry, until no force passed 0.009 eV/Å, with rough real-space projectors and 17 k-points in the whole zone. Each method's energy is a single point on that structure, stretched to the method's own bulk lattice, on 81 k-points in PBEsol and as dense a mesh in the others. Each slab's energy includes a small correction for the truncation of its Ewald sum. The runs have no spin. There is no spin–orbit, zero-point or thermal term. No reconstruction was tried, though some real faces and edges have one.", "definitions": "A vicinal face is a regular staircase of terraces and steps, each one layer high. The step's energy is the face's energy less that of its terraces, for each period or length of step, so it includes the steps' interaction at this spacing. The terraces' part is read from a straight line through the energies of relaxed flat slabs of 4 to 13 layers, whose single points have 840 k-points, at as many Ru atoms for the area projected on the terrace. That fit, and the mean that gives the terrace's work function, weight the thicker slabs more. A layer is a close pair of atomic planes, and the terrace ends in a whole pair. No rotation maps this terrace onto itself, so of two steps that descend opposite ways along its mirror line, only the sum of the energies is free of convention. Each one's own depends on our counting the terraces' area by perpendicular projection. The edge can end at different rows of atoms, and 2 such endings are given, from the lowest in PBEsol up. The dipole is the fall in the work function from the flat terrace's, times the face's area for each period of step and the vacuum's permittivity, and is positive with its positive end outward. Each slab was cut from the bulk crystal with a centre of inversion, so that its two faces are alike, and no atom is held. Lengths are in Å, and atoms are listed from the outermost in. Neighbours are those within 3.15 Å as cut. An atom's move and the mean change in its distances to them are from the slab as cut. Its d centre is the mean energy of its filled d states, relative to the Fermi level.", "known_errors": "This method missed our check against 13 measured step energies, some of which are free energies at high temperature. r²SCAN+rVV10's median error was 17% (PBEsol 11%, LDA 14%, RPBE 41%), within our mark of 20%, but only 61% of clearly different pairs came in the right order, where we asked for 80%. Its eight values on Cu, Ag, Pt and Pb were all within 20%, and two on TiN(100) within 31%. On Nb(110) it was five times the measured value, whose surface probably held oxygen. Its dipoles were 28% under the measured one on Cu(111), and 76% under on Pt(111). In PBEsol tests, steps' energies on Cu(111), Cu(100), Ru(0001), Mo(110) and Ir(111) stayed within ±1.5% in slabs 16 to 24 Å thick. Al's were up to 17% higher at 18 Å than at 24 Å with a denser k-mesh and wider smearing, and their dipoles were up to 3.5 times as large, or of the other sign. From 24 to 36 Å, four of Al's then stayed within ±3%, though their dipoles still moved by 10 to 28%. One on Ir(110) varied by ±9% from 18 to 30 Å, one on Pb(100) by ±10% from 18 to 24 Å, and one on Pb(111) by ±13% from 18 to 36 Å. On wide terraces of Cu and Ag, a k-mesh 1.7 times as dense each way moved them by 1 to 3%. Relaxing in each method moved those on Cu, Ru, Mo and TiN(100) by at most 0.5%. None of 13 steps found a lower structure when shaken in a cell twice as long.", "endings": [{"ending": "the first, in which the atom with fewest neighbours is Ru, with 8", "step_energy_meV_per_period": {"r²SCAN+rVV10": 308, "PBEsol": 298, "RPBE": 242, "LDA": 309}, "step_energy_meV_per_ang": {"r²SCAN+rVV10": 114.2, "PBEsol": 110.8, "RPBE": 88.8, "LDA": 115.7}, "agreement": "The methods agree on its sign, and their range is 23% of their mean.", "changes_in_PBEsol's_energy_per_period_in_numerical_checks": {"a slab about 13 Å thick in place of 18": "-5 meV (2%)", "a k-mesh about 1.25 times as coarse each way": "-2 meV (1%)", "the two flat slabs of the nearest thicknesses in place of the line through all": "+6 meV (2%)"}, "trial_with_spin": "In r²SCAN+rVV10, on the relaxation's k-mesh and begun with 1 μB on each transition-metal atom, the thinner slab kept no moment over 0.05 μB.", "vicinal_face's_surface_energy_J_per_m2": {"r²SCAN+rVV10": 3.589, "PBEsol": 3.43, "RPBE": 2.734, "LDA": 3.603}, "vicinal_face's_work_function_eV": {"r²SCAN+rVV10": 4.99, "PBEsol": 5.01, "RPBE": 4.7, "LDA": 5.25}, "step_dipole_debye_per_period": {"r²SCAN+rVV10": 0.067, "PBEsol": 0.06, "RPBE": 0.053, "LDA": 0.058}, "change_in_PBEsol's_dipole_on_the_thinner_slab": "-0.002 debye (4%)", "in_PBEsol": {"missing_neighbours_per_period_beyond_the_terraces'": 0.62, "estimate_from_the_terrace's_energy_and_square_roots_of_neighbour_counts_meV_per_period": 229, "fall_in_the_step's_energy_by_relaxation_meV_per_period": -2, "slab": {"face": "(40-43)", "atoms": {"Ru": 66}, "thickness_in_the_terrace's_layers": 8.8, "cell_ang": [[2.687, 0.0, 0.0], [1.343, 18.323, 0.0], [0.0, 0.0, 29.3]], "upper_face's_atoms_that_lack_neighbours": ["Ru at 2.69 11.58 23.18; 8 neighbours; moved by +0.00 +0.00 -0.12; bonds -1.7%; d centre -2.67 eV", "Ru at 1.34 13.79 23.10; 8 neighbours; moved by +0.00 -0.05 -0.11; bonds -1.5%; d centre -2.61 eV", "Ru at 1.34 6.79 22.64; 8 neighbours; moved by +0.00 +0.01 -0.12; bonds -1.6%; d centre -2.63 eV", "Ru at 2.69 9.00 22.61; 9 neighbours; moved by +0.00 -0.03 -0.06; bonds -1.0%; d centre -2.71 eV", "Ru at 2.69 2.00 22.12; 8 neighbours; moved by +0.00 +0.02 -0.10; bonds -1.6%; d centre -2.62 eV", "Ru at 1.34 4.20 22.07; 9 neighbours; moved by +0.00 -0.03 -0.06; bonds -0.9%; d centre -2.70 eV", "Ru at 2.69 15.52 21.68; 10 neighbours; moved by +0.00 +0.02 +0.00; bonds -0.5%; d centre -2.97 eV", "Ru at 1.34 17.73 21.56; 9 neighbours; moved by +0.00 -0.02 -0.04; bonds -0.8%; d centre -2.74 eV"]}}}, {"ending": "the second, in which the atom with fewest neighbours is Ru, with 6", "step_energy_meV_per_period": {"r²SCAN+rVV10": 814, "PBEsol": 819, "RPBE": 670, "LDA": 856}, "step_energy_meV_per_ang": {"r²SCAN+rVV10": 301.6, "PBEsol": 304.9, "RPBE": 245.5, "LDA": 320.0}, "agreement": "The methods agree on its sign, and their range is 24% of their mean.", "changes_in_PBEsol's_energy_per_period_in_numerical_checks": {"a slab about 13 Å thick in place of 18": "-10 meV (1%)", "a k-mesh about 1.25 times as coarse each way": "-2 meV (0%)", "the two flat slabs of the nearest thicknesses in place of the line through all": "+6 meV (1%)"}, "trial_with_spin": "In r²SCAN+rVV10, on the relaxation's k-mesh and begun with 1 μB on each transition-metal atom, the thinner slab kept up to 0.93 μB on an atom, and changed in energy by -17 meV for each period of step, with its terrace and all that lies beneath.", "vicinal_face's_surface_energy_J_per_m2": {"r²SCAN+rVV10": 3.752, "PBEsol": 3.6, "RPBE": 2.869, "LDA": 3.782}, "vicinal_face's_work_function_eV": {"r²SCAN+rVV10": 4.79, "PBEsol": 4.82, "RPBE": 4.53, "LDA": 5.07}, "step_dipole_debye_per_period": {"r²SCAN+rVV10": 0.328, "PBEsol": 0.307, "RPBE": 0.295, "LDA": 0.295}, "change_in_PBEsol's_dipole_on_the_thinner_slab": "-0.007 debye (2%)", "in_PBEsol": {"missing_neighbours_per_period_beyond_the_terraces'": 2.62, "estimate_from_the_terrace's_energy_and_square_roots_of_neighbour_counts_meV_per_period": 1166, "fall_in_the_step's_energy_by_relaxation_meV_per_period": 79, "slab": {"face": "(40-43)", "atoms": {"Ru": 66}, "thickness_in_the_terrace's_layers": 8.8, "cell_ang": [[2.687, 0.0, 0.0], [1.343, 18.323, 0.0], [0.0, 0.0, 29.8]], "upper_face's_atoms_that_lack_neighbours": ["Ru at 3.36 13.87 23.68; 6 neighbours; moved by +0.00 -0.11 -0.14; bonds -2.7%; d centre -2.33 eV", "Ru at 2.02 9.19 23.16; 8 neighbours; moved by +0.00 +0.02 -0.12; bonds -1.6%; d centre -2.61 eV", "Ru at 3.36 11.41 23.11; 9 neighbours; moved by +0.00 -0.02 -0.09; bonds -1.4%; d centre -2.86 eV", "Ru at 0.67 4.40 22.64; 8 neighbours; moved by +0.00 +0.03 -0.11; bonds -1.6%; d centre -2.62 eV", "Ru at 2.02 6.61 22.60; 9 neighbours; moved by +0.00 -0.02 -0.06; bonds -0.9%; d centre -2.69 eV", "Ru at 3.36 17.94 22.11; 8 neighbours; moved by +0.00 +0.04 -0.09; bonds -1.7%; d centre -2.65 eV", "Ru at 0.67 1.81 22.08; 9 neighbours; moved by +0.00 -0.01 -0.04; bonds -1.0%; d centre -2.71 eV", "Ru at 3.36 15.33 21.60; 10 neighbours; moved by +0.00 -0.02 +0.02; bonds -0.5%; d centre -2.97 eV"]}}}], "terrace's_surface_energy_J_per_m2": {"r²SCAN+rVV10": 3.511, "PBEsol": 3.354, "RPBE": 2.674, "LDA": 3.523}, "terrace's_work_function_eV": {"r²SCAN+rVV10": 5.04, "PBEsol": 5.06, "RPBE": 4.74, "LDA": 5.3}, "bulk_lattices_ang": {"r²SCAN+rVV10": {"a": 2.701, "c": 4.253}, "PBEsol": {"a": 2.687, "c": 4.235}, "RPBE": {"a": 2.728, "c": 4.299}, "LDA": {"a": 2.675, "c": 4.219}}, "doubts": ["Some of these results are doubtful; see the notes after them."], "notes_on_the_results": {"doubts": ["Of the second ending: In r²SCAN+rVV10, spin lowers the thinner slab by 17 meV for each period of step, so that method's values, which are without spin, aren't of its lowest state. The other methods weren't tried with spin."]}, "run_times": ["r²SCAN+rVV10 fit of a bulk lattice, in VASP (2 atoms): 517 s on 16 vCPUs (AMD EPYC).", "PBEsol fit of a bulk lattice, in VASP (2 atoms): 189 s on 16 vCPUs (AMD EPYC).", "RPBE fit of a bulk lattice, in VASP (2 atoms): 158 s on 16 vCPUs (AMD EPYC).", "LDA fit of a bulk lattice, in VASP (2 atoms): 156 s on 16 vCPUs (AMD EPYC).", "PBEsol relaxation of a slab, in VASP, 4 runs (48 to 66 atoms): 1,049 to 2,015 s each on 32 vCPUs (AMD EPYC).", "r²SCAN+rVV10 single point of a slab, in VASP, 5 runs (48 to 66 atoms): 490 to 4,832 s each on 32 vCPUs (AMD EPYC, Intel Xeon).", "PBEsol relaxation of a slab, in VASP, 10 runs (8 to 26 atoms): 189 to 5,032 s each on 16 vCPUs (AMD EPYC).", "r²SCAN+rVV10 single point of a slab, in VASP, 10 runs (8 to 26 atoms): 533 to 5,317 s each on 16 vCPUs (AMD EPYC, Intel Xeon).", "PBEsol single point of a slab, in VASP, 6 runs (48 to 66 atoms): 1,276 to 2,481 s each on 32 vCPUs (AMD EPYC, Intel Xeon).", "PBEsol single point of a slab, in VASP, 10 runs (8 to 26 atoms): 205 to 2,542 s each on 16 vCPUs (AMD EPYC).", "RPBE single point of a slab, in VASP, 2 runs (66 atoms): 2,288 to 2,614 s each on 32 vCPUs (AMD EPYC).", "RPBE single point of a slab, in VASP, 10 runs (8 to 26 atoms): 185 to 3,189 s each on 16 vCPUs (AMD EPYC, Intel Xeon).", "LDA single point of a slab, in VASP, 2 runs (66 atoms): 2,154 to 2,787 s each on 32 vCPUs (AMD EPYC).", "LDA single point of a slab, in VASP, 10 runs (8 to 26 atoms): 128 to 3,159 s each on 16 vCPUs (AMD EPYC)."]}